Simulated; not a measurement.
{"formula": "SrMoCoP2", "space_group": "I-4m2", "property": "electric field gradients and quadrupole couplings", "method": {"name": "r²SCAN", "program": "dft", "known_error": "In our tests on 74 crystals, none a known magnet or with a U, 83 quadrupole couplings lay typically 10% from the measured ones, but small ones can be far off, and in four salts with nearly degenerate d orbitals Fe's Mössbauer splittings were mostly 1.6 to 3 times too large."}, "notes": ["The gradients are for atoms at rest. Vzz is the tensor's principal value of largest size. A coupling is the size of eQVzz/h, for the isotope's tabulated quadrupole moment Q (Stone, IAEA, INDC(NDS)-0833, 2021).", "The gradients are those of the magnetic state, whose order, uneven filling of the orbitals or slight distortion can give a site a gradient or an asymmetry that the structure's symmetry forbids. Where it makes a site's atoms differ, the largest is given. An NQR line leaves out the hyperfine field of that order, which would split it.", "The remaining notes are on the crystal's structure and ground state.", "r²SCAN puts the magnetic metals Cr, Fe and Co too low in energy beside many of their compounds, so one that has been made can seem unstable, most of all where that element is among its competing phases.", "r²SCAN can give a metal moments that are too large, or that the real one lacks, and can choose the wrong order."], "caution": "Some of these results are doubtful; see the notes after them.", "values": {"sites": {"Sr": {"Vzz_1e21_V_per_m2": -4.62, "asymmetry": 0.01, "isotope": "87Sr", "quadrupole_coupling_size_MHz": 34.1, "highest_NQR_line_MHz": 5.68}, "Mo": {"Vzz_1e21_V_per_m2": 4.64, "asymmetry": 0.01, "isotope": "95Mo", "quadrupole_coupling_size_MHz": 2.47, "highest_NQR_line_MHz": 0.74}, "Co": {"Vzz_1e21_V_per_m2": 4.52, "asymmetry": 0.05, "Vzz_axis": "along c", "isotope": "59Co", "quadrupole_coupling_size_MHz": 45.9, "highest_NQR_line_MHz": 9.84}, "P": {"Vzz_1e21_V_per_m2": 3.38, "asymmetry": 0.59}}}, "structure": {"cell": {"a": 3.89, "c": 12.224}, "sites": [["Sr", "2a", 0, 0, 0], ["Mo", "2c", 0, 0.5, 0.25], ["Co", "2d", 0, 0.5, 0.75], ["P", "4e", 0, 0, 0.3559]], "relaxed_in": "r²SCAN", "starting_structure": "a calculated one from the Alexandria database"}, "ground_state": {"method": "r²SCAN", "program": "dft", "energy_above_hull_meV_per_atom": 78, "magnetic_order": "antiferromagnetic"}, "notes_on_the_results": {"notes": ["By Löwdin's projections, Co's d orbitals hold 7.90 electrons, and dxy + dx²−y² − (dxz + dyz)/2 − dz² is −0.04, with z along the axis of Vzz. These counts move charge from anions to cations, so they compare only between sites with like neighbours, and to about 0.03 electron. A positive imbalance makes Vzz more positive, but uneven p orbitals, which aren't counted, often outweigh it.", "At Sr, Mo and P, a coarser mesh of k-points may change the gradient by up to a quarter, or by 0.04 × 10²¹ V/m² where it is small."]}, "run_times": {"this_property": ["r²SCAN single point with electric field gradients, 2 runs (10 atoms, spin-polarised): 72 s (1,120 k-points) and 2.8 min (2,160 k-points) on 16 vCPUs.", "r²SCAN single point (10 atoms, 512 k-points, spin-polarised): 80 s on 16 vCPUs (AMD EPYC).", "Together these used 85 vCPU-minutes."]}}